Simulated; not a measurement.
{"formula": "C8H26O4Pt2", "space_group": "P-1", "property": "refractive index and optical absorption", "method": {"name": "r²SCAN+rVV10 by independent particles, moved to HSE06's gap, without excitons, local fields, phonons or spin–orbit coupling", "program": "dft", "known_error": "In our tests on three crystals of molecules or rare-gas atoms the refractive index was 6 to 9% too high, partly because their relaxed cells are denser than the measured ones."}, "notes": ["If p, d or f levels of Pt form a band edge, spin–orbit coupling mixes them, which can brighten a weak or forbidden transition, though not one that parity forbids, and can shrink the spread between polarisations.", "If this gap lies between the filled and the empty d levels of Pt, excitations within that shell can absorb light far below it.", "The onsets rest on HSE06's gap, which is too narrow in such crystals, and leave out excitons, which lower a real edge and so take back much of that error, or reverse it. In our two tests, that gap lay 0.3 and 0.4 eV above the measured edge of absorption.", "Coordinates of k are in the reciprocal axes of the conventional cell.", "The remaining notes are on the crystal's structure and ground state.", "In a crystal of molecules, the gap in r²SCAN+rVV10 was typically 35 to 45% narrower than by G₀W₀ in our tests."], "structure": {"cell": {"a": 8.752, "b": 9.046, "c": 9.615, "alpha": 72.05, "beta": 63.39, "gamma": 81.18}, "sites": [["Pt", "2i", 0.0336, 0.0503, 0.1358], ["Pt", "2i", 0.2287, 0.2414, 0.7503], ["H", "2i", 0.0418, 0.2058, 0.516], ["H", "2i", 0.0395, 0.6759, 0.005], ["H", "2i", -0.0295, 0.3736, 0.588], ["H", "2i", 0.0784, 0.9482, 0.5636], ["H", "2i", 0.1001, 0.76, 0.6846], ["H", "2i", 0.0908, 0.5095, 0.7027], ["H", "2i", 0.1762, 0.7741, 0.3514], ["H", "2i", 0.1769, 0.3941, 0.2582], ["H", "2i", 0.1523, 0.4229, 0.0211], ["H", "2i", 0.2141, 0.0509, 0.2927], ["H", "2i", 0.246, 0.4852, 0.5112], ["H", "2i", 0.2475, 0.9082, 0.6246], ["H", "2i", 0.2969, 0.1844, 0.0967], ["H", "2i", 0.3378, 0.8186, 0.8018], ["H", "2i", 0.2848, 0.5734, 0.1647], ["H", "2i", 0.3354, -0.0189, 0.1192], ["H", "2i", 0.3041, 0.1758, 0.4807], ["H", "2i", 0.3116, 0.5357, 0.6407], ["H", "2i", 0.3851, 0.4074, 0.0967], ["H", "2i", 0.2933, 0.7984, 0.0055], ["H", "2i", 0.4145, 0.3754, 0.8242], ["H", "2i", 0.4415, 0.9395, 0.8466], ["H", "2i", 0.4641, 0.2973, 0.45], ["H", "2i", 0.4617, 0.0975, 0.5546], ["H", "2i", 0.4786, 0.1771, 0.8331], ["H", "2i", 0.4535, 0.6796, 0.3565], ["C", "2i", 0.0448, 0.7519, 0.3793], ["C", "2i", 0.1146, 0.8843, 0.6609], ["C", "2i", 0.243, 0.0697, 0.1657], ["C", "2i", 0.2205, 0.4685, 0.6371], ["C", "2i", 0.2625, 0.4692, 0.1427], ["C", "2i", 0.3217, 0.882, 0.8878], ["C", "2i", 0.3812, 0.1995, 0.5345], ["C", "2i", 0.4413, 0.2841, 0.7632], ["O", "2i", -0.0093, 0.18, 0.7567], ["O", "2i", 0.068, 0.2731, 0.9952], ["O", "2i", 0.1903, 0.5158, 0.0294], ["O", "2i", 0.1859, 0.9937, 0.9004]], "relaxed_in": "r²SCAN+rVV10", "starting_structure": "a measured one from the Crystallography Open Database"}, "values": {"refractive_index_at_long_wavelengths": 1.73, "electronic_permittivity": 3.0, "refractive_index_at_589_nm": 1.76, "refractive_index_at_589_nm_by_polarisation": {"at 41° from b": 1.75, "at 43° from c": 1.76, "at 22° from a": 1.77}, "birefringence_at_long_wavelengths": 0.021, "birefringence_at_589_nm": 0.024, "abbe_number": 39, "onset_of_direct_absorption_at_1_per_μm_eV": 4.92, "onset_above_band_gap_eV": 0.17, "onset_of_direct_absorption_at_10_per_μm_eV": 5.93, "direct_absorption_at_589_nm_per_μm": 0, "efficiency_of_an_ideal_solar_cell_0.5_μm_thick_by_direct_absorption_percent": 0.0}, "ground_state": {"method": "r²SCAN+rVV10", "program": "dft", "energy_above_hull_meV_per_atom": 181, "magnetic_order": "none"}, "notes_on_the_results": {"notes": ["Every transition is moved up by 1.33 eV, which makes the least direct gap 4.77 eV, as in HSE06. The band gap in HSE06 is 4.75 eV, and without phonons nothing is absorbed between the two.", "The transition across r²SCAN+rVV10's least direct gap, at a point near k = (0.53, 0.06, 0.25), is weak: its Kane energy 2|p|²/m is 0.02 eV, as a mean over polarisations. The first transition at that point whose mean Kane energy is 1 eV or more lies 1.65 eV higher.", "Some polarisation reaches 1 per μm at 4.86 eV, and at 5.30 eV all of them do, a spread of 0.43 eV. The first polarisation lies at 54° from c and the last at 51° from a, 86° apart. In between, the strongest absorption falls back to 1.5 per μm, at 5.18 eV.", "Up to 12 eV, the mean ε₂, smoothed by 0.1 eV, has peaks of 3.2 at 6.9 eV and 3.6 at 7.8 eV.", "The remaining notes are on the crystal's structure and ground state.", "Its volume ends 5% smaller than in the measured structure from which it began. The calculation leaves out thermal and zero-point expansion."]}, "run_times": {"this_property": ["HSE06 single point with band energies (80 atoms, 8 k-points, bands at 5 k-points): 39 s on 32 vCPUs (Intel Xeon).", "r²SCAN+rVV10 single point with independent-particle optics (80 atoms, 36 k-points, 310 bands, k·p interpolation between the k-points): 2.4 min on 16 vCPUs (Intel Xeon).", "r²SCAN+rVV10 single point with independent-particle optics (80 atoms, 36 k-points, 1 k-point for the optics, 126 empty bands): 32 s on 16 vCPUs (AMD EPYC).", "Together these used 67 vCPU-minutes."]}}